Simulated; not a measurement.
{"formula": "Ca2Pd2Pt", "space_group": "Immm", "property": "electric field gradients and quadrupole couplings", "method": {"name": "r²SCAN", "program": "our DFT code", "known_error": "These runs use's own PAW data, which differ from the ground state's."}, "notes": ["The gradients are for atoms at rest. Vzz is the tensor's principal value of largest size. A coupling is the size of eQVzz/h, for the isotope's tabulated quadrupole moment Q (Stone, IAEA, INDC(NDS)-0833, 2021).", "Spin–orbit coupling is left out, which can move the gradients at and beside Pt. In our tests it moved some heavy elements' by next to nothing, and Bi's in Bi₂Se₃ by over half.", "We haven't compared a gradient at Pt with measurement, so the known error doesn't cover it."], "caution": "Some of these results are doubtful; see the notes after them.", "values": {"sites": {"Ca": {"Vzz_1e21_V_per_m2": -2.1, "asymmetry": 0.1, "isotope": "43Ca", "quadrupole_coupling_size_MHz": 2.07, "highest_NQR_line_MHz": 0.443}, "Pd": {"Vzz_1e21_V_per_m2": 11.0, "asymmetry": 0.29, "isotope": "105Pd", "quadrupole_coupling_size_MHz": 176, "highest_NQR_line_MHz": 52.0}, "Pt": {"Vzz_1e21_V_per_m2": 19.1, "asymmetry": 0.49, "Vzz_axis": "along c"}}}, "structure": {"cell": {"a": 4.537, "b": 5.426, "c": 8.45}, "sites": [["Ca", "4i", 0, 0, 0.3009], ["Pd", "4g", 0, 0.2574, 0], ["Pt", "2b", 0, 0.5, 0.5]], "relaxed_in": "r²SCAN", "starting_structure": "a calculated one from the Alexandria database"}, "ground_state": {"method": "r²SCAN", "program": "our DFT code", "energy_above_hull_meV_per_atom": 31, "magnetic_order": "none"}, "notes_on_the_results": {"notes": ["By Löwdin's projections in our DFT code, Pt's d orbitals hold 9.16 electrons, and dxy + dx²−y² − (dxz + dyz)/2 − dz² is −0.16, with z along the axis of Vzz. These counts move charge from anions to cations, so they compare only between sites with like neighbours, and to about 0.03 electron. A positive imbalance makes Vzz more positive, but uneven p orbitals, which aren't counted, often outweigh it.", "The gradient at Pd and Pt is what is left of large parts that cancel. In our repeats of gradients over 0.3 × 10²¹ V/m² that passed our other checks, our DFT code's and VASP's sizes differed by over a quarter at 3 of 36 sites of Pd.", "At Ca and Pd, a coarser mesh of k-points may change the gradient by up to a quarter, or by 0.04 × 10²¹ V/m² where it is small."]}, "run_times": {"this_property": ["Our DFT code, r²SCAN single point with electric field gradients (5 atoms, 3,888 k-points): 89 s on 4 vCPUs (Intel Xeon).", "Our DFT code, r²SCAN single point with electric field gradients on a coarser k-mesh as a check (5 atoms, 1,944 k-points): 27 s on 4 vCPUs (Intel Xeon).", "Our DFT code, r²SCAN single point (5 atoms, 864 k-points): 20 s on 4 vCPUs (AMD EPYC).", "Together these used 9.1 vCPU-minutes."]}}